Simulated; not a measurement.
{"formula": "Ti2NiRuSb2", "space_group": "I-42d", "property": "Seebeck coefficient against doping and temperature", "of": {"carriers": "holes"}, "method": {"name": "Boltzmann equation at a constant relaxation time, on HSE06's bands with spin–orbit coupling, as our own script fitted them to its levels and r²SCAN's", "program": "The DFT code and BoltzTraP2 26.3.1", "known_error": "In our tests on 16 doped crystals with gaps under 1 eV in r²SCAN, it missed 66 measured coefficients by 20 μV/K in the median, and nine in ten by under 70."}, "notes": ["BoltzTraP2 interpolated the bands from 148 k-points that symmetry leaves distinct, and misses further points near the edges by about 2 meV.", "In an intermetallic compound of a transition metal, HSE06 can make the gap far too wide.", "Each mass is that of one parabolic band with as many holes and the same conductivity or Seebeck coefficient. Those are of the holes alone, and count the undoped crystal's own among them.", "The values without an axis are for grains of all orientations side by side.", "While one sign of carrier conducts, the coefficient depends on how the relaxation time changes with energy, and not on its length. The second set of values has scattering in proportion to the density of states, which in doped crystals missed measurements by more, nearly always falling short, and sometimes had the wrong sign.", "Doping only moves the Fermi level in the static crystal's bands, which is crude at 10²¹ per cm³. Phonon drag and polarons are left out, and whether the crystal can be so doped or so heated isn't calculated."], "caution": "Some of these results are doubtful; see the notes after them.", "structure": {"cell": {"a": 6.019, "c": 12.003}, "sites": [["Ti", "8d", 0.2546, 0.25, 0.125], ["Ni", "4a", 0, 0, 0], ["Ru", "4b", 0, 0, 0.5], ["Sb", "8d", 0.7622, 0.25, 0.125]], "relaxed_in": "r²SCAN", "starting_structure": "a calculated one from the Open Quantum Materials Database"}, "values": {"net_doping_per_cm3": [1e+18, 1e+19, 1e+20, 1e+21], "seebeck_coefficient_microvolt_per_K": {"300 K": [542, 351, 191, 76], "600 K": [673, 490, 300, 142], "900 K": [129, 496, 367, 189]}, "seebeck_coefficient_with_scattering_by_density_of_states_microvolt_per_K": {"300 K": [415, 227, 98, 25], "600 K": [548, 367, 188, 57], "900 K": [-44, 358, 255, 96]}, "seebeck_coefficient_by_axis_microvolt_per_K": {"a": {"300 K": [546, 354, 191, 78], "600 K": [672, 492, 302, 145], "900 K": [59, 483, 369, 191]}, "c": {"300 K": [535, 345, 192, 71], "600 K": [675, 486, 296, 137], "900 K": [328, 522, 362, 184]}}, "conductivity_over_relaxation_time_1e18_per_ohm_m_s": {"300 K": [0.027, 0.27, 2.6, 26], "600 K": [0.026, 0.26, 2.6, 24], "900 K": [0.11, 0.25, 2.3, 21]}, "conductivity_over_relaxation_time_by_axis_1e18_per_ohm_m_s": {"a": {"300 K": [0.027, 0.27, 2.6, 26], "600 K": [0.026, 0.26, 2.6, 24], "900 K": [0.12, 0.26, 2.3, 21]}, "c": {"300 K": [0.028, 0.28, 2.7, 26], "600 K": [0.026, 0.26, 2.6, 23], "900 K": [0.085, 0.24, 2.2, 20]}}, "undoped_seebeck_coefficient_microvolt_per_K": {"600 K": 1, "900 K": 5}, "undoped_seebeck_coefficient_with_scattering_by_density_of_states_microvolt_per_K": {"600 K": -93, "900 K": -146}, "undoped_seebeck_coefficient_by_axis_microvolt_per_K": {"a": {"600 K": -91, "900 K": -66}, "c": {"600 K": 268, "900 K": 227}}, "undoped_conductivity_over_relaxation_time_1e18_per_ohm_m_s": {"600 K": 0.0046, "900 K": 0.11}, "undoped_conductivity_over_relaxation_time_by_axis_1e18_per_ohm_m_s": {"a": {"600 K": 0.0052, "900 K": 0.12}, "c": {"600 K": 0.0035, "900 K": 0.078}}, "undoped_carriers_of_each_sign_per_cm3": {"600 K": 8.6e+16, "900 K": 2.2e+18}, "fermi_level_below_the_valence_band_top_eV": {"300 K": [-0.08, -0.02, 0.05, 0.2], "600 K": [-0.25, -0.13, 0.0, 0.17], "900 K": [-0.37, -0.27, -0.09, 0.12]}, "conductivity_mass_in_electron_masses": {"300 K": [1.0, 1.0, 1.1, 1.1], "600 K": [1.1, 1.1, 1.1, 1.2], "900 K": [1.2, 1.2, 1.2, 1.4]}, "seebeck_mass_in_electron_masses": {"300 K": [1.5, 1.5, 1.9, 2.6], "600 K": [2.2, 2.3, 2.4, 2.8], "900 K": [2.6, 2.7, 2.7, 2.9]}, "highest_power_factor_over_relaxation_time_1e10_W_per_m_K2_s": {"300 K": 15, "600 K": 48, "900 K": 74}, "doping_at_that_power_factor_per_cm3": {"300 K": 1e+21, "600 K": 1e+21, "900 K": 1e+21}, "seebeck_coefficient_at_that_power_factor_microvolt_per_K": {"300 K": 76, "600 K": 142, "900 K": 189}, "with_a_coefficient_of_at_least_100_microvolt_per_K": {"highest_power_factor_over_relaxation_time_1e10_W_per_m_K2_s": {"300 K": 15}, "doping_at_that_power_factor_per_cm3": {"300 K": 5e+20}, "seebeck_coefficient_at_that_power_factor_microvolt_per_K": {"300 K": 101}}, "gap_of_these_bands_eV": 0.75}, "ground_state": {"method": "r²SCAN", "program": "dft", "energy_above_hull_meV_per_atom": 0, "magnetic_order": "none"}, "notes_on_the_results": {"notes": ["The bands are r²SCAN's, corrected by a fit to HSE06's own levels at 35 k-points. Near the edges the fit misses a point that is left out of it by about 8 meV, on average.", "The bands have a gap of 0.75 eV, against a gap of 0.47 eV in r²SCAN with spin–orbit coupling. HSE06 was made self-consistent on a thin k-mesh, which can widen a narrow gap by about 0.05 eV.", "Within 0.3 eV of their top, the valence bands have maxima at Γ (one valley), at Γ (one valley, 0.07 eV lower), at Γ (one valley, 0.16 eV lower) and at the zone-boundary point k = (0.5, 0.5, 0.5) (2 valleys, 0.26 eV lower). Here k is in the reciprocal axes of the conventional cell. Valleys with a barrier of under 15 meV between them count as one.", "The undoped crystal's own electrons and holes change the coefficient by 10 μV/K or more up to 10¹⁸ per cm³ at 600 K and up to 10¹⁹ at 900 K, and the second set's often at heavier doping and lower temperature too. Those values hang on the gap, and on giving electrons and holes the same relaxation time.", "The undoped values hang on the gap, and the coefficient above all on the assumption that electrons and holes have the same relaxation time. At 600 and 900 K the two sets disagree even in its sign, so the bands alone don't settle it. At 600 K they hold only for a perfect crystal, since a real one's defects can outnumber so few carriers. At 300 K the gap is too wide for the sums to give them.", "The highest power factor is sought among the dopings of 10¹⁷ to 10²¹ per cm³ that give the coefficient the carriers' own sign, and leave the Fermi level within 0.5 eV of the gap. At 300, 600 and 900 K it is still rising at one of those limits. At 300 K its coefficient is under 100 μV/K in size, so the carriers' own conduction of heat would leave a poor thermoelectric.", "The remaining notes are on the crystal's structure and ground state.", "Without spin–orbit coupling, a narrow gap in r²SCAN of a compound of Sb, Te, Hg or Tl can be too wide as well as too narrow."]}, "run_times": {"this_property": ["r²SCAN+SOC single point with band energies, 6 runs (12 atoms, 5×5×5 k-mesh): from 13 s (bands at 5 k-points) to 48 s (bands at 52 k-points) on 16 vCPUs, summing to 2.5 min.", "Gaussian-process model of a hybrid's correction to the bands, 3 runs: 1 to 2 s each on 4 vCPUs (Intel Xeon), summing to 5 s.", "HSE06+SOC single point with band energies, 3 runs (12 atoms, 16 k-points, light settings): from 3.0 min to 4.1 min (both of those: bands at 9 k-points) on 16 vCPUs (AMD EPYC), summing to 10 min.", "BoltzTraP2, band interpolation and Boltzmann transport (12 atoms, 28 bands, 148 irreducible k-points): 8 s on 4 vCPUs (Intel Xeon).", "BoltzTraP2, band interpolation and search for valleys (12 atoms, 28 bands, 148 irreducible k-points): 3 s on 4 vCPUs (Intel Xeon).", "Together these used 3.4 vCPU-hours."]}}